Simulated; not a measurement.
{"formula": "C4H8Cl2CuN2O4", "space_group": "C2/c", "property": "band gap and magnetic moments under pressure", "method": {"name": "r²SCAN+rVV10, from cells of slightly less and more volume with the shape and atoms relaxed, at 0 K", "program": "dft", "known_error": "In our tests of r²SCAN on nine mostly stiff crystals without moments, the gap's dE/d ln V was on average 1.0 eV from the measured one and its dE/dP 7 meV per GPa, though a soft crystal's error per GPa can be many times that, and those tests say nothing of a magnet's slopes."}, "notes": ["Its molecules, chains or layers are only weakly bound to one another, so the modulus, and any slope per GPa, is rough.", "The remaining notes are on the crystal's structure and ground state.", "Without a U, the gap in r²SCAN+rVV10 of a compound with moments on an open d shell can be several times too narrow.", "r²SCAN+rVV10 can choose the wrong magnetic order, or give one to a crystal that really has none."], "caution": "Some of these results are doubtful; see the notes after them.", "values": {"gap_slope_with_pressure_meV_per_GPa": -32.7, "gap_slope_with_log_volume_eV": 0.76, "least_direct_gap_slope_with_log_volume_eV": 0.75, "log_moment_slope_with_log_volume": 0.0, "hydrostatic_bulk_modulus_GPa": 23.3}, "structure": {"cell": {"a": 16.92, "b": 5.515, "c": 10.303, "beta": 115.44}, "sites": [["N", "8f", 0.0873, 0.0371, 0.5411], ["H", "8f", 0.0527, 0.3419, 0.409], ["H", "8f", 0.1092, 0.275, 0.1656], ["H", "8f", 0.2053, 0.3689, 0.6022], ["H", "8f", 0.2304, 0.0328, 0.766], ["Cu", "4c", 0.25, 0.25, 0], ["C", "8f", 0.0277, 0.191, 0.448], ["C", "8f", 0.0597, 0.1539, 0.0928], ["O", "8f", 0.1708, 0.0718, 0.5813], ["O", "8f", 0.2282, 0.4656, 0.1316], ["Cl", "8f", 0.1193, 0.3549, 0.823]], "relaxed_in": "r²SCAN+rVV10", "starting_structure": "a measured one from the Crystallography Open Database"}, "ground_state": {"method": "r²SCAN+rVV10", "program": "dft", "energy_above_hull_meV_per_atom": 338, "band_gap_eV": 1.61, "magnetic_order": "antiferromagnetic"}, "notes_on_the_results": {"notes": ["With 2% less and more volume (steps of 0.02 in ln V), and the shape and atoms relaxed, in the same magnetic order, the pressure changes by +0.50 and −0.44 GPa, which is a bulk modulus of 23.3 GPa. Each 1% of volume changes a by 0.26%, b by 0.19% and c by 0.52%, and the angles too.", "The r²SCAN+rVV10 gap changes by −16 meV when squeezed and by +14 meV when stretched, so dE/d ln V is 0.76 eV and dE/dP is −32.7 meV per GPa.", "The gap stays direct, so the least direct gap has nearly the same slope.", "The integral of the spin density's size, which is 0.05 μB per atom, changes by 0.00% when squeezed and by +0.01% when stretched, so d ln m/d ln V is 0.00.", "A slope of under 1 eV in the volume is within the method's error, so even its sign is unsure."]}, "run_times": {"this_property": ["r²SCAN+rVV10 relaxation in a fixed cell, 9 runs (84 atoms, 48 k-points, spin-polarised): from 88 s (2 steps) to 2.6 min (6 steps) on 16 vCPUs (Intel Xeon), summing to 19 min.", "r²SCAN+rVV10 single point with band energies, 3 runs (84 atoms, 48 k-points, bands at 37 k-points, spin-polarised): 61 s to 2.0 min each on 16 vCPUs (Intel Xeon), summing to 4.4 min.", "Together these used 6.2 vCPU-hours."]}}